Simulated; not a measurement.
{"formula": "La2Au4Ga3Si", "space_group": "P-4m2", "property": "relaxed structure and formation energy", "method": {"name": "r²SCAN", "program": "our DFT code", "known_error": "On alloys and other crystals with few anions or none in our tests, it missed measured formation enthalpies by 0.05 eV per atom and volumes by 1.5% on average. Its competing phases and elements may have used any of our builds. Put on one zero, their energies agreed within 0.13 meV per atom in nine of ten, but about one magnetic run in fifty ended in another state."}, "notes": ["A learned potential took the relaxation's first steps, and DFT finished it. No distortion of lower symmetry was looked for, except any that an order of spins or orbitals brings, so the crystal may be unstable against one.", "The values with spin–orbit coupling rest on a further run, with no atom moved. All the others leave it out. In our tests on six compounds, our DFT code and VASP differed by 0.01 eV per atom on average in the coupling's effect on the formation energy.", "The hull is built from a list of measured and predicted phases of these elements, in the same method. Most of those were relaxed by a learned potential and then loosely by DFT, which in a few left the potential's cell as it was.", "In our tests the cohesive energies of 22 transition metals missed by 0.4 eV per atom on average, and a compound carries its elements' errors in proportion.", "The states at the Fermi level are averaged over about 0.1 eV.", "A label such as Au1 counts that element's sites, in the structure's order.", "The formation energy is relative to double hcp La, fcc Au, α-Ga and diamond Si.", "Our list of phases has no other structure of this formula, so none was compared."], "values": {"formation_energy_eV_per_atom": -0.724, "energy_above_hull_meV_per_atom": 20, "cohesive_energy_eV_per_atom": 4.2, "band_gap_eV": 0.0, "states_at_fermi_level_per_eV_per_atom": 0.46, "unenhanced_sommerfeld_coefficient_mJ_per_K2_per_mol_of_atoms": 1.07, "density_g_per_cm3": 10.52, "volume_Å3_per_atom": 20.58, "magnetic_order": "none", "formation_energy_with_spin_orbit_eV_per_atom": -0.751, "band_gap_with_spin_orbit_eV": 0.0, "states_at_fermi_level_with_spin_orbit_per_eV_per_atom": 0.43, "dimensions_of_bonding": 3, "is_polar": false, "nearest_neighbours_Å": {"Au–Ga": 2.54, "Au–Si": 2.56, "La–Ga": 3.38}, "neighbours": {"La": "6 Ga (2 at 3.38 and 4 at 3.40 Å), 2 Si at 3.38 Å and 8 Au (4 at 3.41 and 4 at 3.44 Å)", "Au1 and Au2": "4 Ga at 2.62 Å, 4 Au at 3.16 Å and 4 La at 3.44 Å [distorted cuboctahedron]", "Au3": "3 Ga (1 at 2.54 and 2 at 2.56 Å), 2 Si at 2.56 Å and 4 La at 3.41 Å", "Ga1": "4 Au at 2.56 Å, 4 Si at 3.16 Å and 4 La at 3.38 Å", "Ga2": "5 Au (1 at 2.54 and 4 at 2.62 Å) and 4 La at 3.40 Å", "Si": "4 Au at 2.56 Å, 4 Ga at 3.16 Å and 4 La at 3.38 Å"}, "lowest_mixture_of_other_formulas": [{"formula": "LaAu2Ga2", "space_group": "P4/nmm", "share_of_atoms": 0.667, "formation_energy_eV_per_atom": -0.76, "structure_is_from": "Alexandria"}, {"formula": "La2Au4GaSi3", "space_group": "P-4m2", "share_of_atoms": 0.333, "formation_energy_eV_per_atom": -0.71, "structure_is_from": "Alexandria"}], "energy_above_that_mixture_meV_per_atom": 20}, "structure": {"cell": {"a": 4.469, "c": 10.3}, "sites": [["La", "2g", 0, 0.5, 0.2537], ["Au", "1a", 0, 0, 0], ["Au", "1b", 0.5, 0.5, 0], ["Au", "2g", 0, 0.5, 0.6211], ["Ga", "1c", 0.5, 0.5, 0.5], ["Ga", "2g", 0, 0.5, 0.8681], ["Si", "1d", 0, 0, 0.5]], "relaxed_in": "r²SCAN", "before_relaxation": {"source": "a calculated one from the Alexandria database", "space_group": "P-4m2", "cell": {"a": 4.522, "c": 10.297}, "sites": [["La", "2g", 0, 0.5, 0.2537], ["Au", "1a", 0, 0, 0], ["Au", "1b", 0.5, 0.5, 0], ["Au", "2g", 0, 0.5, 0.6208], ["Ga", "1c", 0.5, 0.5, 0.5], ["Ga", "2g", 0, 0.5, 0.8679], ["Si", "1d", 0, 0, 0.5]]}}, "notes_on_the_results": {"notes": ["No lower state came from starting with parallel or opposed spins."]}, "run_times": {"relaxation_and_ground_state": ["The learned potential PET-MAD, first guess at the structure, which DFT may not use (10 atoms): 11 s on 4 vCPUs (Intel Xeon).", "Our DFT code, r²SCAN single point, 8 runs (10 atoms): from 13 s (196 k-points, light settings) to 34 s (192 k-points, spin-polarised, light settings) on 4 vCPUs (AMD EPYC), summing to 2.9 min.", "Our DFT code, r²SCAN single point, 4 runs (20 atoms, spin-polarised, light settings): from 19 s (98 k-points) to 32 s (96 k-points) on 16 vCPUs (AMD EPYC), summing to 98 s.", "Our DFT code, r²SCAN relaxation (10 atoms, 196 k-points, 4 steps): 11 s on 16 vCPUs (AMD EPYC).", "Our DFT code, r²SCAN single point with band energies (10 atoms, 256 k-points, bands at 121 k-points): 16 s on 16 vCPUs (AMD EPYC).", "Our DFT code, r²SCAN single point with density of states (10 atoms, 147 k-points, 1,176-point k-mesh for the density of states): 16 s on 16 vCPUs (AMD EPYC).", "Our DFT code, r²SCAN+SOC single point with density of states (10 atoms, 147 k-points, 1,176-point k-mesh for the density of states): 42 s on 16 vCPUs (AMD EPYC).", "Together these used 61 vCPU-minutes."]}}